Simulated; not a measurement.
{"title": "Infrared bands before and after a step. SiHCl₃(g) → SiCl₃* + H*, at two bonded surface atoms (bare Si and bare Si) on otherwise H-covered Si(110)", "sort": "dissociative adsorption", "process": "epitaxy on Si from the vapour, or its doping, pretreatment or contamination", "equation": "SiHCl₃(g) → SiCl₃* + H*", "surface": "H-covered Si(110): unreconstructed. Each dangling bond bears H, except at the reacting site. The site is two bonded surface atoms (Si and Si), which are bare. What it costs to uncover a site isn't counted. In the equation, * marks a group on the surface.", "molecules": ["trichlorosilane"], "series": [{"series": "dissociative adsorption, as the reaction changes (crystal: Si; face: (110); cover of the other sites: H; at two bonded surface atoms (bare Si and bare Si))", "what_changes": "the reaction", "here": "SiHCl₃(g) → SiCl₃* + H*"}, {"series": "dissociative adsorption, as the face changes (reaction: SiHCl₃(g) → SiCl₃* + H*; crystal: Si; cover of the other sites: H)", "what_changes": "the face", "here": "(110), at two bonded surface atoms (bare Si and bare Si)"}, {"series": "dissociative adsorption, as the crystal changes (reaction: SiHCl₃(g) → SiCl₃* + H*; face: (110); cover of the other sites: H; site: two bonded surface atoms)", "what_changes": "the crystal", "here": "Si, at two bonded surface atoms (bare Si and bare Si)"}, {"series": "dissociative adsorption, as the site changes (reaction: SiHCl₃(g) → SiCl₃* + H*; crystal: Si; face: (110); cover of the other sites: H)", "what_changes": "the site", "here": "at two bonded surface atoms (bare Si and bare Si)"}], "method": {"structures": "The slab has 5 atomic layers, and was built at the bulk's r²SCAN+rVV10 lattice constants. Its lowest layer is held, as is the underside's ending of H. The top's reconstruction and cover were chosen, and weren't tested against others. A learned potential (or in a few steps a rule) proposed the step's product, and r²SCAN+rVV10 in our DFT code relaxed it and the surface before the step. Lower forms may exist. The periodic cell is 11.53 by 10.87 Å at 90°, with about 10 Å of vacuum along z. For this record each method relaxed all but the 24 held atoms again, in that same cell, by our quasi-Newton optimiser on VASP's forces, to 0.015 eV/Å unless a doubt says otherwise.", "dft": "Plane-wave PAW DFT in VASP 6.6.1, with a cutoff of 520 eV, a 2×2 mesh of k-points shifted from Γ by 0.5 and 0.5 of a step, Gaussian smearing of 0.02 eV, a dipole correction, and no spin unless a note says so. A value is r²SCAN+rVV10's unless it names another method.", "vibrations": "Each method's force constants are from central differences of its forces, at ±0.03 Å, or ±0.015 Å for an H on C, N, O, F or another H. Only the atoms whose positions are listed move: the added and the reacting groups, some other groups whose bond to H the step stretches, shortens or turns, and some of the atoms that hold them. The others are held in place, and atoms that a translation of the slab relates share their constants.", "bands": "A band gathers nearby modes with one assignment, and gives their summed intensity and their mean wavenumber, weighted by the intensities of r²SCAN+rVV10's modes. Another method's modes, and those with every moving H replaced by D, are matched by overlap, and left out where that is poor. Modes under 300 cm⁻¹ aren't given, nor the slab's own, nor most that are dark because like groups move out of phase. A band's coupling is the kinetic energy that the held neighbours would have as free masses, as a share of its own. It's stated from 4%, where the band is less sure, and the band is left out from 8%, or from 30% for a ligand's own motion. Some that are given still lie among the slab's own phonons, and would mix with them.", "assignments": "Our code makes the assignments, by each bond's share of the potential energy and the bends' kinetic energies. Shares are rough for bends, and for bonds in a ring or a bridge, so a name with a share under half is unsure too. “On” lists a group's bonded neighbours, and a dash says nothing of a bond's order. Symmetric and antisymmetric compare a bridge's bonds to like atoms, and otherwise the like bonds of the atom that is named first. A force constant is the Cartesian one between the bond's two atoms, along the bond, and not a valence one.", "intensities": "An intensity is the usual double-harmonic one, per mole of cells, for only the named directions of the field. The normal one is from the slope of the whole cell's dipole, so it includes the slab's screening, and is that for a field in the vacuum. That slope is found from the forces in fields of ±0.1 V/Å. The in-plane one sums both directions, from PBEsol's Born charges by perturbation theory, with no dipole correction. These are rough on so few k-points, and what their sum misses zero by is taken off the slab's own heavy atoms. ", "anharmonicity": "“With anharmonicity” is an estimate for stretches of H, which takes each bond as a Morse oscillator whose exponent is from DFT's forces at ±0.06 Å, with one exponent for all of a carbon's H. It's rough for hydrogen-bonded groups."}, "known_errors": ["Against 31 measured bands of groups on semiconductors, r²SCAN+rVV10's wavenumbers (with anharmonicity for stretches of H, and otherwise harmonic) are a median 0.6% off, or 12 cm⁻¹, with 12 too high. 30 are within 6%, and the worst is 7% off. Of 23 differences of 20 cm⁻¹ or more between like bands, 23 have the right sign, and their median error is 30%. That passed our marks, which were a median of 2.5%, nine in ten within 6%, four signs in five, and differences to 50%.", "Intensities weren't checked on surfaces. In 21 measured bands of 8 small gases, r²SCAN+rVV10's are a median 18% off, and lie between 0.7 and 1.6 times the measured ones, which are themselves unsure by 10 to 20%.", "On 10 structures, letting one more shell of atoms move moved the bands above 1200 cm⁻¹ by a median of under 0.1% (at most 0.9%), and moved or split the lower ones by a median 0.7% (at most 7.4%). The former's intensities of over 10 km/mol changed by a median of under 1% (at most 87%).", "On 10 structures, a cutoff of 800 eV with finer grids (or on a metal a finer k-mesh and semicore shells) moved the bands above 1200 cm⁻¹ by a median 0.4% (at most 0.9%), and moved or split the lower ones by a median 0.2% (at most 2.1%). The former's intensities of over 10 km/mol changed by a median 3% (at most 25%).", "Wavenumbers are unscaled, and are for this one structure at rest, with its periodic images moving in phase. Overtones, Fermi resonances, line widths, temperature, other conformers and sites, and coupling to groups that are held are all left out."], "before_the_step": {"moving_atoms": "Si₃H₃", "modes_given": "9 of 18", "bands": [{"assignment": "Si–H stretch of SiH on three Si", "at": "Si4 Si8 Si9", "modes": 3, "harmonic_per_cm": {"r²SCAN+rVV10": 2137, "rev-vdW-DF2": 2061, "PBEsol": 2075}, "range_per_cm": [2132, 2142], "with_anharmonicity_per_cm": 2057, "harmonic_with_D_per_cm": 1537, "bond_Å": {"r²SCAN+rVV10": 1.496, "rev-vdW-DF2": 1.509, "PBEsol": 1.51}, "force_constant_eV_per_Å2": 15.7}, {"assignment": "bend of SiH on three Si", "at": "Si4 Si8 Si9", "modes": 6, "harmonic_per_cm": {"r²SCAN+rVV10": 624, "rev-vdW-DF2": 601, "PBEsol": 588}, "range_per_cm": [615, 642], "harmonic_with_D_per_cm": 466}], "agreement": "rev-vdW-DF2's wavenumbers lie a mean 3.6% below r²SCAN+rVV10's. PBEsol's wavenumbers lie a mean 4.3% below r²SCAN+rVV10's.", "positions_Å": "Si4 1.95 2.67 13.61; Si8 3.84 6.81 13.62; Si9 7.69 6.80 13.62; H75 1.90 3.56 14.81; H78 3.86 5.91 14.82; H79 7.69 5.91 14.83"}, "after_the_step": {"moving_atoms": "Si₆H₄Cl₃", "modes_given": "15 of 39", "bands": [{"assignment": "Si–H stretch of SiH on three Si", "at": "Si2 Si4 Si8 Si9", "modes": 4, "harmonic_per_cm": {"r²SCAN+rVV10": 2173, "rev-vdW-DF2": 2098, "PBEsol": 2103}, "range_per_cm": [2161, 2184], "with_anharmonicity_per_cm": 2094, "harmonic_with_D_per_cm": 1562, "bond_Å": {"r²SCAN+rVV10": 1.49, "rev-vdW-DF2": 1.503, "PBEsol": 1.505}, "force_constant_eV_per_Å2": 16.1}, {"assignment": "bend of SiH on three Si", "at": "Si2 Si4 Si8 Si9", "modes": 8, "harmonic_per_cm": {"r²SCAN+rVV10": 633, "rev-vdW-DF2": 611, "PBEsol": 592}, "range_per_cm": [609, 661], "harmonic_with_D_per_cm": 473}, {"assignment": "antisymmetric Si–Cl stretch of Cl on Si", "at": "Cl84 Cl85 Cl86", "modes": 2, "harmonic_per_cm": {"r²SCAN+rVV10": 559, "rev-vdW-DF2": 536, "PBEsol": 550}, "harmonic_with_D_per_cm": 559, "normal_intensity_km_per_mol": {"r²SCAN+rVV10": 0.4, "rev-vdW-DF2": 0.9, "PBEsol": 0.3}, "bond_Å": {"r²SCAN+rVV10": 2.05, "rev-vdW-DF2": 2.069, "PBEsol": 2.057}, "force_constant_eV_per_Å2": 14.3}, {"assignment": "symmetric Si–Cl stretch of Cl on Si", "at": "Cl84 Cl86", "share_percent": 60, "mixed_with": "Si–Si stretch of Si on three Cl and Si (26%)", "modes": 1, "harmonic_per_cm": {"r²SCAN+rVV10": 526, "rev-vdW-DF2": 507, "PBEsol": 518}, "harmonic_with_D_per_cm": 528, "bond_Å": {"r²SCAN+rVV10": 2.052, "rev-vdW-DF2": 2.07, "PBEsol": 2.058}, "force_constant_eV_per_Å2": 14.2}], "agreement": "rev-vdW-DF2's wavenumbers lie a mean 3.7% below r²SCAN+rVV10's, and it agrees on the order of 3 of 3 pairs of bands 20 to 200 cm⁻¹ apart. PBEsol's wavenumbers lie a mean 3.2% below r²SCAN+rVV10's, and it agrees on the order of 3 of 3 pairs of bands 20 to 200 cm⁻¹ apart.", "positions_Å": "Si2 3.83 1.33 13.62; Si4 1.92 2.70 13.62; Si5 5.76 2.67 13.72; Si8 3.81 6.82 13.61; Si9 7.72 6.82 13.61; H75 1.92 3.58 14.82; H78 3.71 5.92 14.79; H79 7.82 5.92 14.79; Si83 5.76 3.39 16.01; Cl84 4.12 2.58 16.93; Cl85 5.77 5.36 16.55; Cl86 7.40 2.58 16.94; H87 3.81 0.41 14.79"}, "difference_spectrum": {"about": "r²SCAN+rVV10's harmonic spectrum of the moving groups alone, after the step less before, for a field along the normal, with Gaussian lines 20 cm⁻¹ wide at half height. These are its largest peaks above 950 cm⁻¹ that come from the bands given, each as the km/mol of one line of the same height. A band that only shifts makes a loss beside a gain, though one of the two can be too low or too weak to be listed. Gases aren't included. Nor are any groups that were held, whose intensities can change by as much or more, as an adsorbate screens or turns them.", "peaks": [{"per_cm": 2181, "mostly": "Si–H stretch of SiH on three Si"}, {"per_cm": 2141, "mostly": "Si–H stretch of SiH on three Si"}], "held_groups": "By PBEsol's forces in fields of ±0.1 V/Å, and with each bond as a local mode, the held bonds' stretches' summed normal intensity goes from 49 to 32 km/mol for 7 Si–H."}, "run_times": ["r²SCAN+rVV10 relaxation in VASP, after a rough warm-up in PBEsol, 2 runs (82 to 87 atoms): 321 to 346 s each on 32 vCPUs (AMD EPYC).", "r²SCAN+rVV10 force constants and dipole derivatives by finite differences in VASP, after a rough warm-up in PBEsol, 6 runs (82 to 87 atoms): 1,790 to 7,370 s each on 32 vCPUs (AMD EPYC, Intel Xeon).", "r²SCAN+rVV10 forces in two fields along the normal in VASP, after a rough warm-up in PBEsol, 2 runs (82 to 87 atoms): 356 to 623 s each on 32 vCPUs (AMD EPYC).", "rev-vdW-DF2 relaxation in VASP, after a rough warm-up in PBEsol, 2 runs (82 to 87 atoms): 586 to 1,021 s each on 16 vCPUs (AMD EPYC).", "rev-vdW-DF2 force constants and dipole derivatives by finite differences in VASP, after a rough warm-up in PBEsol, 3 runs (82 to 87 atoms): 5,097 to 6,531 s each on 16 vCPUs (AMD EPYC).", "rev-vdW-DF2 forces in two fields along the normal in VASP, after a rough warm-up in PBEsol, 2 runs (82 to 87 atoms): 441 to 799 s each on 16 vCPUs (AMD EPYC).", "PBEsol relaxation in VASP, after a rough warm-up in PBEsol, 2 runs (82 to 87 atoms): 305 to 325 s each on 16 vCPUs (AMD EPYC).", "PBEsol force constants and dipole derivatives by finite differences in VASP, after a rough warm-up in PBEsol, 3 runs (82 to 87 atoms): 3,095 to 3,972 s each on 16 vCPUs (AMD EPYC).", "PBEsol Born charges by perturbation theory in VASP, after a rough warm-up in PBEsol, 2 runs (82 to 87 atoms): 1,143 to 1,225 s each on 16 vCPUs (AMD EPYC).", "PBEsol forces in two fields along the normal in VASP, after a rough warm-up in PBEsol, 2 runs (82 to 87 atoms): 242 to 430 s each on 16 vCPUs (AMD EPYC)."]}